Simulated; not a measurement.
{"formula": "RhPt6Zn", "space_group": "P4/mmm", "property": "Bader charges", "method": {"name": "r²SCAN, with Bader's analysis of the density", "program": "our DFT code", "known_error": "In our tests on over 100 crystals, our DFT code's and VASP's mean charges of an element differed by 0.01 e in the median, and by about 0.3 e at most, in perchlorates, where our DFT code's match a calculation with all the electrons."}, "notes": ["Sites are numbered by element in the order of the structure's list, and are given only where an element's atoms differ by 0.05 e or more.", "A Bader charge is not an oxidation state: in a salt it's usually smaller, and in an alloy it also counts how the atoms share the space.", "Our own script averages the atoms' charges, and gives any maximum of the density on a bond between two like atoms of a non-metal or metalloid to those atoms.", "Electrons between the atoms, as in an electride, count as an atom's unless the density has a maximum there.", "The values leave out spin–orbit coupling.", "The remaining notes are on the crystal's structure and ground state.", "The magnetic orders were compared without spin–orbit coupling, which is strong on Rh, and can change which is lowest.", "r²SCAN can give a metal moments that are too large, or that the real one lacks, and can choose the wrong order."], "structure": {"cell": {"a": 3.91, "c": 7.799}, "sites": [["Rh", "1a", 0, 0, 0], ["Pt", "1c", 0.5, 0.5, 0], ["Pt", "1d", 0.5, 0.5, 0.5], ["Pt", "4i", 0, 0.5, 0.2514], ["Zn", "1b", 0, 0, 0.5]], "relaxed_in": "r²SCAN", "starting_structure": "a calculated one from the Alexandria database"}, "values": {"mean_charges_e": {"Rh": 0.34, "Pt": -0.19, "Zn": 0.8}, "charges_of_unlike_sites_e": {"Pt1": -0.13, "Pt2": -0.24, "Pt3": -0.19}, "mean_basin_volumes_Å3": {"Rh": 13.3, "Pt": 16.0, "Zn": 9.8}}, "ground_state": {"method": "r²SCAN", "program": "our DFT code", "energy_above_hull_meV_per_atom": 14, "magnetic_order": "ferromagnetic"}, "run_times": {"this_property": ["Our DFT code, r²SCAN single point with Bader charges (8 atoms, 784 k-points, spin-polarised): 41 s on 4 vCPUs (AMD EPYC)."]}}